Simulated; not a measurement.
{"formula": "CsYTiSe4", "space_group": "P2_1/m", "property": "orbital make-up of the electronic states", "method": {"name": "r²SCAN+rVV10, with Löwdin's projections of the states", "program": "our DFT code", "known_error": "In our tests on 61 crystals, our DFT code and VASP agreed within 0.05 eV on a centre and 1 point on a share nine times in ten, but another choice of orbitals often changes a share by 10 to 60% of itself, and typically moves a centre by 0.1 eV, or by 0.3 for an early metal's d and 0.7 for a metal's p."}, "notes": ["Our DFT code projects the states on free atoms' orbitals, made orthogonal by Löwdin's method, and our own script averages over energy, so counts and shares are approximate.", "A shell's centre is the mean energy of the middle 80% of its filled states, over all its element's atoms, and its marks are the means around their 10% and 90% points. Its count includes its share of the bonds, so a formally empty shell has one too.", "Energies are from the valence-band top, and states are counted down to −17 eV. A shell may have gaps between its marks, so its centre is a mean and needn't be a level. Weight in a distant band can pull a mark far out, and the centre too.", "The shares of the highest filled and the lowest empty state are means over any states that are degenerate with them. Those within 0.3 eV can differ, since a flatter band nearby can outweigh that state.", "The rest of the states lies in shells that aren't named, such as most elements' outer s, or in no orbital, as between the atoms. Most metals' empty p shells aren't projected on, so their neighbours' counts and shares take in part of that weight.", "The empty d shell of Cs isn't projected on, so the other atoms' shares take in part of that weight.", "The d shell of Y is wide enough to take in part of the neighbours' states, so its weight in the filled states can be too high.", "These states are calculated without spin–orbit coupling, which would split Cs 5p and Se 4p.", "The remaining notes are on the crystal's structure and ground state.", "The gap in r²SCAN+rVV10 is typically 20 to 30% too narrow, by our tests."], "values": {"filled_shells": {"Cs 5p": {"electrons_per_atom": 6.0, "centre_eV": -7.83, "lower_mark_eV": -7.9, "upper_mark_eV": -7.7}, "Y 4d": {"electrons_per_atom": 1.7, "centre_eV": null, "lower_mark_eV": null, "upper_mark_eV": -0.9}, "Ti 3d": {"electrons_per_atom": 2.7, "centre_eV": -1.86, "lower_mark_eV": null, "upper_mark_eV": -1.0}, "Se 4p": {"electrons_per_atom": 4.7, "centre_eV": -1.78, "lower_mark_eV": -3.1, "upper_mark_eV": -0.6}}, "shares_within_0.3_eV_of_the_valence_band_top_percent": {"Se 4p": 93, "Ti 3d": 2, "Y 4d": 2, "the rest": 2}, "shares_within_0.3_eV_of_the_conduction_band_bottom_percent": {"Ti 3d": 59, "Y 4d": 19, "Se 4p": 15, "the rest": 7}, "shares_of_the_highest_filled_state_percent": {"Se 4p": 96, "Y 4d": 2, "Ti 3d": 1, "the rest": 2}, "shares_of_the_lowest_empty_state_percent": {"Ti 3d": 68, "Y 4d": 15, "Se 4p": 11, "the rest": 6}}, "structure": {"cell": {"a": 6.749, "b": 7.034, "c": 9.751, "beta": 109.64}, "sites": [["Cs", "2e", 0.2471, 0.25, 0.4431], ["Y", "2e", 0.2841, 0.25, 0.9557], ["Ti", "2e", 0.7247, 0.25, 0.8358], ["Se", "2e", 0.9285, 0.25, 0.6814], ["Se", "2e", 0.9479, 0.25, 0.0768], ["Se", "4f", 0.4798, 0.5075, 0.801]], "relaxed_in": "r²SCAN+rVV10", "starting_structure": "a calculated one from the Alexandria database"}, "ground_state": {"method": "r²SCAN+rVV10", "program": "our DFT code", "energy_above_hull_meV_per_atom": 42, "magnetic_order": "none"}, "notes_on_the_results": {"notes": ["Part of Y 4d lies far down, among the s bands, which pull its lower mark down to −10.7 eV, and can pull its centre too, which comes out at −2.76 eV, so neither is given as a value.", "Part of Ti 3d lies far down, among the s bands, which pull its lower mark down to −5.5 eV, so that isn't given as a value.", "The highest energy at which Cs 5p holds most of the states is −7.71 eV, and the next band begins 3.90 eV above that."]}, "run_times": {"this_property": ["Our DFT code, r²SCAN+rVV10 single point with density of states (14 atoms, 48 k-points, 432-point k-mesh for the density of states): 61 s on 16 vCPUs (Intel Xeon)."]}}